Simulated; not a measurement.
{"subject": "A step of wet etching: the Si–H bond of Si(OSiH₃)₃–H, attacked in water by water, with 3 further water molecules", "context": "The cluster is a free molecule that stands for one site of silicon's native oxide, with no lattice to hold it. The etchant is met in rinses and every aqueous bath. Clusters and etchants are crossed systematically, so this needn't be a workable etch, and one step's rate isn't a film's etch rate.", "cluster_smiles": "[SiH3]O[Si:1](O[SiH3])(O[SiH3])[H:2]", "etchant_smiles": "[OH2:3]", "numbered_atoms": "1 is the centre, 2 leaves it, and 3 or an atom like it attacks. Protons on N, O, S and halogens are free to move, so the names are of the starting forms.", "total_charge": 0, "method": {"search": "A learned potential (OrbMol-v2), with a correction for the solvent that we fitted to DFT, searched at random for the complexes, intermediates and saddles, with protons passing directly or by way of the other molecules. It kept only paths on which the named etchant breaks the named bond, though a water may bind the centre too, and which leave the cluster's other bonds whole. So an attack by another of the molecules, on another bond or on a capping group may be faster. Most of that search ran on a quicker network that we taught to copy the potential, which then refined the lowest. All structures are closed shells, so no path by way of radicals, or of the solid's own electrons and holes, was searched.", "structures_and_vibrations": "B3LYP-D4 in PySCF, in a C-PCM continuum of water with SMD's radii (but at least 2 Å for metals), then converged the lowest candidates, followed each saddle downhill to both its ends by relaxations in short steps, and gave the vibrations, by differences of its forces. Its basis is def2-SVP on H to F, and def2-TZVP on heavier atoms without the main groups' f functions, with diffuse functions on N, chalcogens and halogens. Every structure, vibration and energy here is from DFT or beyond. ", "energies": "Final energies are single points by PySCF, in the def2-TZVPD basis with density fitting, in SMD's continuum of water at 25 °C, with SMD18's radii for Br and I and at least 2 Å for each metal. Elements past Kr have def2's scalar-relativistic core potentials, and there is no other relativity, no spin–orbit coupling and no counterpoise correction. The second continuum is C-PCM, with 1.2 times the van der Waals radii (1.32 Å for H, and at least 2.4 Å for metals) and no surface tensions. The values in a vacuum are on the same structures. There most ions with two or more negative charges don't bind their last electrons, which only the basis holds in. CCSD(T) is a composite estimate of its basis limit in a vacuum, with ωB97M-V's solvation energy added: Hartree–Fock in quadruple zeta, MP2's correlation extrapolated from triple and quadruple zeta (both by PySCF), and Psi4's DLPNO-CCSD(T) less its local MP2 in triple zeta, with its normal cut-offs, but for a tight one on pairs and looser ones on triples. The bases are jun-cc-pV(n+d)Z for H, B to F and Al to Cl, cc-pwCVnZ for the d block, and aug-cc-pwCVnZ less its highest diffuse shell for the heavier p block, with core potentials from Cu on. The d block's outer cores and the heavier p block's d shells are correlated, and other cores are frozen. On 14 small reactions of ours, the local approximation was 0.014 eV (0.6% of their mean size) from canonical CCSD(T) on average, and at most 0.04 eV (3%), and bound every complex a little too weakly.", "charges_and_bond_orders": "Charges, Wiberg's bond orders (both in intrinsic atomic orbitals) and frontier levels are ωB97M-V's in SMD. Atoms are numbered by their lines in that point's own structure, and angles are in degrees.", "free_energies": "A free energy adds to each method's energy the zero-point and thermal terms of a rigid rotor and harmonic oscillator, with Grimme's free-rotor entropy for soft modes, at 1 mol/L. Each state is the lowest arrangement that was found for it, with no symmetry number or entropy of conformers, so values are for one bond. Changes of conformer and of hydrogen bonds, the moves of protons away from an intermediate's centre or within the reactants' and products' complexes, and a metal's uptake of water are all taken to be fast.", "barriers_and_rates": "The barrier is the largest rise in free energy along the path, from the separate reactants, their complex, or any intermediate that is reached before that rise's top. B3LYP-D4, with estimated thermal terms, judges which minima off the path are so reached. But where such a minimum seemed deep enough to raise the barrier, and its way in lay within about 30 kJ/mol of that top, ωB97M-V at 25 °C settles it for all methods. Every method's barrier is along the path that is lowest by ωB97M-V, which needn't be its own lowest. Rates are Eyring's, with no tunnelling or recrossing. The continuum is that of pure water at 25 °C at every temperature, which is a rough stand-in for a hot or concentrated bath, and its own entropy is counted in the energy. Bringing molecules together costs a gas's entropy here, so a barrier from the separate reactants probably grows too fast with temperature, by roughly 15 kJ/mol in 100 K, and these rates give no reliable activation energy."}, "known_errors": "These calculations missed their check against measurements, in every method. On 31 measured rates of molecules in water, ωB97M-V's barriers are 13 kJ/mol (17%) off on average, which is over a hundredfold in rate. It orders 49 of 53 clearly different pairs of molecules' rates rightly, but its differences are about as far off as the measured ones are large. Against 19 etch rates of Si, Ge and their compounds, each taken as one site's barrier, it's 27 kJ/mol (30%) off, and orders only 16 of 21 clear pairs rightly, so it doesn't predict selectivities. Its 22 activation energies are 30 kJ/mol (51%) too low on average. No molecule tested an oxidation, fluoride's attack on Si, or any bond of Si or Ge but Si–O, and nothing tested HfO₂, ZrO₂, a low-k film or any III–V compound but AlN. For Si–Si and Si–H bonds, ωB97M-V's barriers are 4 kJ/mol (5%) off on average against five etch rates of silicon, in baths with no oxidant. In our own tests, three new searches in place of the one, with an earlier and less thorough way of following them up, moved 102 barriers by 4 kJ/mol (6%) on average, 13 of them by over 10, and by at most 26. Converging and vibrating the structures again in a triple-zeta basis on every atom moved 21 smaller cases' barriers by 1.2 kJ/mol (1.4%) on average, and by at most 4. The forces leave out the grid's response. Adding it, on a finer grid, moved 34 structures' free energies by 0.3 kJ/mol on average (0.4% of a typical barrier), and by at most 3.", "separate_reactants": {"about": "The zero of every level is the cluster alone at 1 mol/L, and the etchant together with its waters at 13.8 mol/L, which is pure water's 55.3 shared among such clusters, each in the continuum.", "cluster": {"centre": "Si3", "centre's_charge": 1.69, "centre's_neighbours": [{"atoms": "Si3–H11", "group": "H, which leaves", "length_ang": 1.463, "bond_order": 0.85, "charge": -0.19}, {"atoms": "Si3–O2", "group": "O(Si)", "length_ang": 1.627, "bond_order": 0.73, "charge": -1.02, "hydrogen_bonds_accepted": 0, "angle_from_the_leaving_atom": 109}, {"atoms": "Si3–O4", "group": "O(Si)", "length_ang": 1.628, "bond_order": 0.73, "charge": -1.02, "hydrogen_bonds_accepted": 0, "angle_from_the_leaving_atom": 109}, {"atoms": "Si3–O6", "group": "O(Si)", "length_ang": 1.628, "bond_order": 0.73, "charge": -1.02, "hydrogen_bonds_accepted": 0, "angle_from_the_leaving_atom": 109}], "highest_filled_eV": -10.949, "lowest_empty_eV": 0.882}, "etchant_with_its_waters": {"molecules": "4 H₂O", "highest_filled_eV": -11.552}}, "mechanism": "associative: the centre takes a new group, and the bond breaks afterwards", "lowest_path_found": [{"point": "the reactants' complex", "molecules": "Si₄H₁₀O₃ + 4 H₂O", "free_energy_at_25_C_kJ_per_mol": {"ωB97M-V": 26.5, "PBE0-D3(BJ)": 27.7, "r²SCAN-D4": 24.5, "LC-ωPBE-D3(BJ)": 28.1, "CCSD(T)": 31.5, "ωB97M-V in C-PCM": 31.4}, "energy_without_thermal_terms_by_ωB97M-V_kJ_per_mol": -27.5, "centre": "Si3", "centre's_charge": 1.69, "centre's_neighbours": [{"atoms": "Si3–H8", "group": "H, which leaves", "length_ang": 1.467, "bond_order": 0.84, "charge": -0.2}, {"atoms": "Si3–O2", "group": "O(Si)", "length_ang": 1.622, "bond_order": 0.74, "charge": -1.01, "hydrogen_bonds_accepted": 0, "angle_from_the_leaving_atom": 109}, {"atoms": "Si3–O4", "group": "O(Si)", "length_ang": 1.636, "bond_order": 0.71, "charge": -1.01, "hydrogen_bonds_accepted": 1, "angle_from_the_leaving_atom": 109}, {"atoms": "Si3–O6", "group": "O(Si)", "length_ang": 1.621, "bond_order": 0.75, "charge": -1.01, "hydrogen_bonds_accepted": 0, "angle_from_the_leaving_atom": 109}]}, {"point": "saddle 1", "what": "Between the two ends of its descents, Si3–O10 forms, H25 moves from O10 to O9 and H27 moves from O9 to O11.", "unstable_mode_per_cm": "388i", "that_mode_mostly_changes": ["O9–H27", "O11–H27"], "free_energy_at_25_C_kJ_per_mol": {"ωB97M-V": 90.1, "PBE0-D3(BJ)": 85.4, "r²SCAN-D4": 74.1, "LC-ωPBE-D3(BJ)": 87.0, "CCSD(T)": 107.2, "ωB97M-V in C-PCM": 98.7}, "energy_without_thermal_terms_by_ωB97M-V_kJ_per_mol": 31.9, "centre": "Si3", "centre's_charge": 1.61, "centre's_neighbours": [{"atoms": "Si3–H8", "group": "H, which leaves", "length_ang": 1.483, "bond_order": 0.8, "charge": -0.25}, {"atoms": "Si3–O2", "group": "O(Si)", "length_ang": 1.683, "bond_order": 0.67, "charge": -1.02, "hydrogen_bonds_accepted": 0, "angle_from_the_leaving_atom": 125}, {"atoms": "Si3–O4", "group": "O(Si)", "length_ang": 1.672, "bond_order": 0.67, "charge": -1.01, "hydrogen_bonds_accepted": 0, "angle_from_the_leaving_atom": 120}, {"atoms": "Si3–O6", "group": "O(Si)", "length_ang": 1.809, "bond_order": 0.48, "charge": -1.01, "hydrogen_bonds_accepted": 1, "angle_from_the_leaving_atom": 88}, {"atoms": "Si3–O10", "group": "OH", "length_ang": 1.804, "bond_order": 0.52, "charge": -0.87, "hydrogen_bonds_accepted": 1, "angle_from_the_leaving_atom": 85}], "other_changing_bonds": [{"atoms": "O9–H25", "length_ang": 1.028, "bond_order": 0.66}, {"atoms": "O9–H27", "length_ang": 1.275, "bond_order": 0.36}, {"atoms": "O10–H25", "length_ang": 1.552, "bond_order": 0.18}, {"atoms": "O11–H27", "length_ang": 1.153, "bond_order": 0.47}]}, {"point": "intermediate 1", "what": "an adduct", "molecules": "Si₄H₁₁O₄⁻ + H₃O⁺ + 2 H₂O", "free_energy_at_25_C_kJ_per_mol": {"ωB97M-V": 80.4, "PBE0-D3(BJ)": 76.7, "r²SCAN-D4": 68.8, "LC-ωPBE-D3(BJ)": 79.9, "CCSD(T)": 91.4, "ωB97M-V in C-PCM": 88.6}, "energy_without_thermal_terms_by_ωB97M-V_kJ_per_mol": 20.3, "centre": "Si3", "centre's_charge": 1.62, "centre's_neighbours": [{"atoms": "Si3–H8", "group": "H, which leaves", "length_ang": 1.486, "bond_order": 0.79, "charge": -0.25}, {"atoms": "Si3–O2", "group": "O(Si)", "length_ang": 1.679, "bond_order": 0.66, "charge": -1.01, "hydrogen_bonds_accepted": 0, "angle_from_the_leaving_atom": 122}, {"atoms": "Si3–O4", "group": "O(Si)", "length_ang": 1.771, "bond_order": 0.54, "charge": -1.04, "hydrogen_bonds_accepted": 0, "angle_from_the_leaving_atom": 92}, {"atoms": "Si3–O6", "group": "O(Si)", "length_ang": 1.83, "bond_order": 0.47, "charge": -0.97, "hydrogen_bonds_accepted": 1, "angle_from_the_leaving_atom": 88}, {"atoms": "Si3–O11", "group": "OH", "length_ang": 1.696, "bond_order": 0.67, "charge": -0.87, "hydrogen_bonds_accepted": 1, "angle_from_the_leaving_atom": 120}]}, {"point": "saddle 2", "what": "Between the two ends of its descents, Si3–H8 breaks and H29 moves from O9 to H8.", "unstable_mode_per_cm": "681i", "that_mode_mostly_changes": ["O9–H29", "H8–H29"], "free_energy_at_25_C_kJ_per_mol": {"ωB97M-V": 112.4, "PBE0-D3(BJ)": 102.8, "r²SCAN-D4": 87.3, "LC-ωPBE-D3(BJ)": 112.8, "CCSD(T)": 124.2, "ωB97M-V in C-PCM": 117.7}, "energy_without_thermal_terms_by_ωB97M-V_kJ_per_mol": 58.0, "centre": "Si3", "centre's_charge": 1.79, "centre's_neighbours": [{"atoms": "Si3–H8", "group": "H, which leaves", "length_ang": 1.725, "bond_order": 0.34, "charge": -0.27}, {"atoms": "Si3–O2", "group": "O(Si)", "length_ang": 1.674, "bond_order": 0.66, "charge": -1.0, "hydrogen_bonds_accepted": 1, "angle_from_the_leaving_atom": 86}, {"atoms": "Si3–O4", "group": "O(Si)", "length_ang": 1.703, "bond_order": 0.61, "charge": -1.02, "hydrogen_bonds_accepted": 0, "angle_from_the_leaving_atom": 179}, {"atoms": "Si3–O6", "group": "O(Si)", "length_ang": 1.658, "bond_order": 0.68, "charge": -1.01, "hydrogen_bonds_accepted": 0, "angle_from_the_leaving_atom": 83}, {"atoms": "Si3–O10", "group": "OH", "length_ang": 1.674, "bond_order": 0.7, "charge": -0.87, "hydrogen_bonds_accepted": 1, "angle_from_the_leaving_atom": 84}], "other_changing_bonds": [{"atoms": "H8–H29", "length_ang": 0.976, "bond_order": 0.41}, {"atoms": "O9–H29", "length_ang": 1.261, "bond_order": 0.4}]}, {"point": "the products' complex", "molecules": "Si₄H₁₀O₄ + H₂ + 3 H₂O", "free_energy_at_25_C_kJ_per_mol": {"ωB97M-V": -66.3, "PBE0-D3(BJ)": -60.6, "r²SCAN-D4": -72.6, "LC-ωPBE-D3(BJ)": -65.0, "CCSD(T)": -63.3, "ωB97M-V in C-PCM": -68.2}, "energy_without_thermal_terms_by_ωB97M-V_kJ_per_mol": -92.7, "centre": "Si3", "centre's_charge": 1.93, "centre's_neighbours": [{"atoms": "Si3–H8", "group": "H₂, which leaves", "length_ang": 3.454, "bond_order": 0, "charge": 0.0}, {"atoms": "Si3–O2", "group": "O(Si)", "length_ang": 1.618, "bond_order": 0.73, "charge": -1.01, "hydrogen_bonds_accepted": 0}, {"atoms": "Si3–O4", "group": "O(Si)", "length_ang": 1.616, "bond_order": 0.73, "charge": -1.01, "hydrogen_bonds_accepted": 0}, {"atoms": "Si3–O6", "group": "O(Si)", "length_ang": 1.643, "bond_order": 0.68, "charge": -1.01, "hydrogen_bonds_accepted": 1}, {"atoms": "Si3–O10", "group": "OH", "length_ang": 1.617, "bond_order": 0.8, "charge": -0.93, "hydrogen_bonds_accepted": 0}]}], "barrier": {"at_25_C_kJ_per_mol": {"ωB97M-V": 112.4, "PBE0-D3(BJ)": 102.8, "r²SCAN-D4": 87.3, "LC-ωPBE-D3(BJ)": 112.8, "CCSD(T)": 124.2, "ωB97M-V in C-PCM": 117.7}, "range_over_the_methods_kJ_per_mol": 36.9, "that_range_as_percent_of_ωB97M-V's_barrier": 33, "by_ωB97M-V_it_runs": "from the separate reactants to saddle 2", "its_parts_by_ωB97M-V_kJ_per_mol": {"energy_in_a_vacuum": 56.6, "the_continuum": 1.5, "zero_point_energy": 1.1, "thermal_enthalpy": -4.8, "minus_T_times_entropy": 58.1}, "the_same_rise_by_the_structures'_B3LYP-D4_kJ_per_mol": 122.4}, "rates": [{"celsius": 25, "barrier_by_ωB97M-V_kJ_per_mol": 112.4, "log10_of_the_rate_per_second_in_pure_water": {"ωB97M-V": -6.9, "PBE0-D3(BJ)": -5.2, "r²SCAN-D4": -2.5, "LC-ωPBE-D3(BJ)": -7.0, "CCSD(T)": -9.0, "ωB97M-V in C-PCM": -7.8}}, {"celsius": 80, "barrier_by_ωB97M-V_kJ_per_mol": 122.8, "log10_of_the_rate_per_second_in_pure_water": {"ωB97M-V": -5.3, "PBE0-D3(BJ)": -3.9, "r²SCAN-D4": -1.6, "LC-ωPBE-D3(BJ)": -5.4, "CCSD(T)": -7.0, "ωB97M-V in C-PCM": -6.1}}, {"celsius": 160, "barrier_by_ωB97M-V_kJ_per_mol": 137.9, "log10_of_the_rate_per_second_in_pure_water": {"ωB97M-V": -3.7, "PBE0-D3(BJ)": -2.5, "r²SCAN-D4": -0.6, "LC-ωPBE-D3(BJ)": -3.7, "CCSD(T)": -5.1, "ωB97M-V in C-PCM": -4.3}}], "net_reaction": {"about": "That bond's reaction with the neutral reagent, between separate molecules in the continuum with no explicit water, each at 1 mol/L but for water, which is pure. Against eight measured equilibria, ωB97M-V's net reactions are 28 kJ/mol (109%) too favourable for the four in which HF replaces a borate's OH, and 6 (47%) off on average for the rest.", "smiles": "O + [SiH3]O[SiH](O[SiH3])O[SiH3] >> O[Si](O[SiH3])(O[SiH3])O[SiH3] + [H][H]", "free_energy_at_25_C_kJ_per_mol": {"ωB97M-V": -85.3, "PBE0-D3(BJ)": -78.4, "r²SCAN-D4": -92.1, "LC-ωPBE-D3(BJ)": -81.6, "CCSD(T)": -84.3, "ωB97M-V in C-PCM": -93.2}, "energy_without_thermal_terms_by_ωB97M-V_kJ_per_mol": -74.0}, "other_saddles_or_held_points": {"about": "These are the structures' own B3LYP-D4 energies, with no thermal terms, above the reactants' complex. None is on the paths above.", "list": [{"between": ["the reactants' complex", "an adduct"], "is_a_saddle": true, "energy_kJ_per_mol": 33.2, "changing_bonds_ang": ["Si–O 2.25"]}, {"between": ["intermediate 1", "an adduct"], "is_a_saddle": true, "energy_kJ_per_mol": 87.2, "changing_bonds_ang": ["O–H 1.50", "O–H 1.22", "O–H 1.04", "O–H 1.20"]}, {"between": ["the products' complex", "an adduct"], "is_a_saddle": true, "energy_kJ_per_mol": 101.5, "changing_bonds_ang": ["Si–H 1.68", "H–H 1.02", "O–H 1.20", "O–H 1.02"]}]}, "starts_in_the_search": 8668, "series": ["Si–H, with SiH₃ or OSiH₃ on the centre, in which what changes is the number of OSiH₃ groups on the centre", "Si(OSiH₃)₃–H with each etchant"], "structures_ang": {"the separate cluster": ["Si 1.276 -0.475 -2.249", "O 0.045 0.480 -1.705", "Si -1.075 0.769 -0.561", "O -0.399 1.595 0.669", "Si 0.950 1.862 1.581", "O -1.669 -0.642 -0.009", "Si -1.509 -1.902 1.044", "H 1.302 -1.741 -1.478", "H 2.558 0.246 -2.074", "H 1.051 -0.760 -3.684", "H -2.163 1.560 -1.137", "H 2.108 1.162 0.973", "H 0.714 1.347 2.949", "H 1.207 3.319 1.628", "H -1.102 -3.111 0.291", "H -2.815 -2.134 1.702", "H -0.480 -1.574 2.061"], "the reactants' complex": ["Si -1.041 -2.709 -0.847", "O -0.593 -1.490 -1.859", "Si -0.021 -0.010 -2.196", "O 1.226 0.357 -1.204", "Si 2.692 -0.201 -0.676", "O -1.169 1.118 -2.004", "Si -2.712 1.484 -1.552", "H 0.442 0.004 -3.589", "O 1.881 1.273 2.839", "O -1.387 0.126 1.159", "O 0.255 2.297 0.868", "O 0.532 -1.118 2.684", "H -2.434 -2.504 -0.389", "H -0.124 -2.774 0.313", "H -0.957 -3.975 -1.614", "H 3.374 0.915 0.014", "H 2.487 -1.332 0.257", "H 3.499 -0.654 -1.835", "H -3.372 2.149 -2.701", "H -3.455 0.251 -1.205", "H -2.688 2.413 -0.401", "H 1.376 1.719 2.114", "H 2.805 1.278 2.546", "H -2.208 0.190 1.668", "H -0.769 -0.395 1.728", "H -0.431 1.595 0.994", "H 0.671 2.040 0.028", "H 1.005 -1.724 2.095", "H 1.117 -0.323 2.762"], "saddle 1": ["Si 0.120 -1.944 -1.675", "O -0.565 -1.181 -0.391", "Si -0.013 -0.011 0.687", "O 0.932 -0.596 1.936", "Si 0.759 -0.983 3.520", "O 1.445 0.270 -0.347", "Si 3.039 0.145 -0.007", "H -0.301 1.440 0.585", "O -3.215 1.098 0.031", "O -1.566 -0.110 1.601", "O -2.194 1.445 -2.144", "O 0.348 1.911 -2.175", "H 0.308 -1.041 -2.836", "H 1.419 -2.575 -1.334", "H -0.823 -3.019 -2.077", "H 2.081 -1.439 4.012", "H -0.224 -2.080 3.710", "H 0.327 0.190 4.321", "H 3.793 0.565 -1.218", "H 3.451 1.031 1.115", "H 3.452 -1.243 0.327", "H -1.181 1.612 -2.134", "H -1.900 -1.010 1.743", "H -2.345 0.642 -2.671", "H -2.596 0.621 0.699", "H -3.442 1.956 0.424", "H -2.647 1.284 -1.095", "H 0.690 1.702 -3.058", "H 0.847 1.317 -1.550"], "intermediate 1": ["Si 3.403 0.925 0.495", "O 1.803 0.693 0.796", "Si 0.559 0.018 -0.106", "O 1.624 -0.235 -1.498", "Si 1.654 0.336 -3.021", "O -0.537 0.275 1.337", "Si -0.060 0.663 2.868", "H -0.376 0.859 -0.899", "O -2.168 -2.746 0.395", "O -3.347 0.763 -1.471", "O 0.287 -1.649 0.043", "O -2.901 -0.323 0.855", "H 3.968 1.570 1.707", "H 4.120 -0.353 0.267", "H 3.629 1.826 -0.663", "H 2.983 0.048 -3.621", "H 1.429 1.808 -3.071", "H 0.613 -0.302 -3.875", "H 0.461 2.047 2.976", "H -1.282 0.574 3.713", "H 0.942 -0.283 3.415", "H -2.466 1.044 -1.770", "H -3.876 1.577 -1.452", "H 0.767 -2.144 -0.638", "H -2.185 -3.325 1.173", "H -1.225 -2.444 0.303", "H -1.913 -0.008 1.091", "H -3.132 0.108 -0.034", "H -2.775 -1.322 0.685"], "saddle 2": ["Si -0.180 -1.543 -2.436", "O -0.250 -0.346 -1.278", "Si 0.291 -0.427 0.303", "O 0.510 -2.115 0.317", "Si 1.758 -3.119 0.661", "O 1.878 -0.052 0.605", "Si 2.774 1.322 0.777", "H 0.098 1.287 0.319", "O -1.619 2.716 0.211", "O -0.842 -0.384 1.535", "O -2.216 1.516 -2.073", "O -2.920 1.332 2.058", "H 1.196 -2.072 -2.576", "H -0.584 -0.890 -3.703", "H -1.123 -2.644 -2.137", "H 2.905 -2.910 -0.258", "H 2.231 -2.940 2.058", "H 1.271 -4.512 0.499", "H 2.694 2.161 -0.444", "H 2.309 2.113 1.942", "H 4.176 0.896 0.994", "H -1.990 2.422 -0.671", "H -2.228 2.333 0.911", "H -2.189 0.672 1.978", "H -1.029 -1.263 1.902", "H -1.496 0.881 -1.859", "H -1.926 1.965 -2.883", "H -2.857 1.681 2.960", "H -0.644 1.920 0.288"], "the products' complex": ["Si 2.641 1.071 2.549", "O 1.241 0.310 2.131", "Si 0.090 0.008 1.034", "O 0.000 1.196 -0.058", "Si -0.704 2.502 -0.767", "O 0.505 -1.344 0.198", "Si 1.322 -2.769 0.449", "H 2.904 0.623 -0.873", "O -0.247 -1.003 -2.537", "O -1.296 -0.199 1.842", "O -3.530 -0.369 0.437", "O -2.847 -0.211 -2.183", "H 2.806 2.303 1.743", "H 2.561 1.415 3.987", "H 3.786 0.161 2.316", "H 0.021 3.724 -0.348", "H -0.612 2.347 -2.236", "H -2.124 2.599 -0.356", "H 1.351 -3.482 -0.846", "H 0.612 -3.577 1.468", "H 2.699 -2.479 0.909", "H 0.082 -1.092 -1.620", "H 0.275 -0.281 -2.918", "H 3.299 0.016 -0.641", "H -2.149 -0.273 1.322", "H -4.081 0.409 0.610", "H -3.297 -0.312 -0.527", "H -3.394 -0.788 -2.737", "H -1.916 -0.505 -2.345"]}, "run_times": ["search by a learned potential (OrbMol-v2) plus a model of solvation (29 atoms): 1,002 s on 32 vCPUs (AMD EPYC).", "convergence of saddles, with the descents to their ends, by B3LYP-D4 in C-PCM water, in PySCF, 7 runs (29 atoms): 726 to 2,293 s each on 8 vCPUs (AMD EPYC).", "relaxation of the lowest candidates by B3LYP-D4 in C-PCM water, in PySCF, 5 runs (17 to 29 atoms): 175 to 775 s each on 8 vCPUs (AMD EPYC).", "vibrations by B3LYP-D4 in C-PCM water, in PySCF, 5 runs (29 atoms): 614 to 1,116 s each on 32 vCPUs (AMD EPYC, Intel Xeon).", "search by a learned potential (OrbMol-v2) plus a model of solvation, 3 runs (12 to 18 atoms): 213 to 287 s each on 16 vCPUs (AMD EPYC).", "vibrations by B3LYP-D4 in C-PCM water, in PySCF, 2 runs (17 to 18 atoms): 191 to 315 s each on 16 vCPUs (AMD EPYC).", "relaxation of the lowest candidates by B3LYP-D4 in C-PCM water, in PySCF, 3 runs (2 to 12 atoms): 12 to 133 s each on 4 vCPUs (AMD EPYC).", "vibrations by B3LYP-D4 in C-PCM water, in PySCF, 3 runs (2 to 12 atoms): 4 to 235 s each on 4 vCPUs (AMD EPYC, Intel Xeon).", "search by a learned potential (OrbMol-v2) plus a model of solvation, 2 runs (2 to 3 atoms): 10 to 13 s each on 4 vCPUs (AMD EPYC).", "def2-TZVPD single points in PySCF, in four functionals in SMD water, and in ωB97M-V also in C-PCM and a vacuum, 10 runs (2 to 29 atoms): 5 to 1,166 s each on 4 vCPUs (AMD EPYC, Intel Xeon)."]}